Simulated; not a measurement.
{"formula": "AgSb2F12", "space_group": "P-1", "property": "core-level binding energy in X-ray photoemission", "of": {"line": "F 1s"}, "method": {"name": "HSE06 without the valence electrons' spin–orbit coupling, with a core electron taken out of one atom in a supercell of 60 atoms, and the valence electrons relaxed (ΔSCF)", "program": "dft", "known_error": "In our tests without moments, this calculation in HSE06 missed 25 measured lines of B to Ti by 0.45 eV on average, mostly on the low side."}, "notes": ["The spins were started in the crystal's antiferromagnetic order.", "Counted from the valence band's top, an energy tells as much of that top as of the atom's charge, and a spectrum that is counted from the Fermi level would lie higher.", "The sites of F are numbered as the structure lists them, and a value without a site is the mean over its atoms.", "The energies are the calculation's own, with no measured line to set their scale. In the supercell, the DFT code's search for a lower state of the electrons was off. Satellites, vibrations and surfaces are left out.", "The remaining notes are on the crystal's structure and ground state.", "Without a U, the gap in r²SCAN+rVV10 of a compound with moments on an open d shell can be several times too narrow.", "r²SCAN+rVV10 can choose the wrong magnetic order, or give one to a crystal that really has none."], "caution": "The crystal's structure or ground state is in some doubt; see the notes after the results.", "values": {"binding_energy_from_the_valence_band_top_eV": 679.95, "binding_energy_from_the_valence_band_top_by_site_eV": {"F1": 679.71, "F2": 679.76, "F3": 680.33, "F4": 680.27, "F5": 679.67, "F6": 679.99}, "counted_from": "the valence band's top"}, "structure": {"cell": {"a": 5.01, "b": 5.343, "c": 8.515, "alpha": 76.81, "beta": 89.74, "gamma": 68.05}, "sites": [["Ag", "1a", 0, 0, 0], ["Sb", "2i", 0.2392, 0.5262, 0.7273], ["F", "2i", 0.1507, 0.2515, 0.2742], ["F", "2i", 0.1736, 0.2762, 0.6274], ["F", "2i", 0.1991, 0.2896, 0.9352], ["F", "2i", 0.3068, 0.7428, 0.8704], ["F", "2i", 0.3091, 0.7527, 0.546], ["F", "2i", 0.3623, 0.6954, 0.2214]], "relaxed_in": "r²SCAN+rVV10", "starting_structure": "a measured one from the Crystallography Open Database"}, "ground_state": {"method": "r²SCAN+rVV10", "program": "dft", "energy_above_hull_meV_per_atom": 0, "magnetic_order": "antiferromagnetic", "kind_of_order_is_decided_in_this_method": false}, "notes_on_the_results": {"notes": ["The same calculation in plain r²SCAN gives a mean of 682.10 eV. Part of that difference is the core's own, and alike in all of the element's crystals.", "The hole leaves the supercell charged. The DFT code adds 0.86 eV for its periodic images, with the electrons' permittivity of 2.3 to 2.8 that it gives in PBEsol+U.", "The remaining notes are on the crystal's structure and ground state.", "Its volume ends 7% smaller than in the measured structure from which it began. The calculation leaves out thermal and zero-point expansion.", "The magnetic order is undecided, since the lowest states are too close to rank with confidence.", "The gap depends on the order: in r²SCAN+rVV10 and on the same k-points, another state, with a net moment of 1.0 μB per formula unit, has a gap that is 0.10 eV narrower."]}, "run_times": {"this_property": ["HSE06 single point (30 atoms, 24 k-points, spin-polarised): 59 s on 16 vCPUs (AMD EPYC).", "PBEsol+U DFPT permittivity and Born charges with their ground state (30 atoms, 80 k-points, further k-points of its own for the field's response, spin-polarised): 2.1 min on 16 vCPUs (AMD EPYC).", "pydefect, image-charge correction: 2 s on 4 vCPUs (AMD EPYC).", "HSE06 ΔSCF core-level binding energy from a ground state and a core-hole run, 6 runs (60 atoms, 12 k-points, spin-polarised): 57 to 72 min each on 32 vCPUs (AMD EPYC), summing to 6.5 h.", "r²SCAN+rVV10 single point (30 atoms, 24 k-points, spin-polarised): 11 s on 16 vCPUs (AMD EPYC).", "r²SCAN single point (30 atoms, 24 k-points, spin-polarised): 13 s on 16 vCPUs (AMD EPYC).", "r²SCAN ΔSCF core-level binding energy from a ground state and a core-hole run, 6 runs (60 atoms, 12 k-points, spin-polarised): 2.5 to 3.7 min each on 16 vCPUs (AMD EPYC), summing to 18 min.", "Together these used 214 vCPU-hours."]}}